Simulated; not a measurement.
{"formula": "Bi2Te2Se", "space_group": "R-3m", "property": "point defect", "of": {"defect": "Se vacancy"}, "method": {"name": "HSE06 supercell at one k-point, with the atoms held where r²SCAN+rVV10 left them after a search in PBEsol, and corrected for its size", "program": "VASP 6.6.1, with our DFT code for the band gap and the permittivities, and pydefect 0.10.1 for the correction", "known_error": "Seven anion vacancies' levels were 0.5 eV from measured ones on average."}, "notes": ["Charges from +2 to 0 were calculated, in a supercell of 50 atoms whose images lie 11.4 Å apart. There, at one mean-value k-point, away from Γ, VASP relaxed seven defect structures with PBEsol, and then, with r²SCAN+rVV10, the best at each charge that the defect held. A relaxation stops, often at its first step in the second functional, once it is predicted to gain under 4 meV more in the first or 8 meV in the second, and that gain is counted. One that runs out of steps may have up to 50 meV left. The size correction (after Kumagai and Oba) uses a static permittivity of 18 to 83 by axis.", "A shallow level's depth isn't the hybrid's own, since the model takes its mass and permittivity from the study in r²SCAN.", "The remaining notes are on the crystal's structure and ground state.", "The ground state's two gaps alone don't show whether spin–orbit coupling has inverted the bands.", "Without spin–orbit coupling, the gap in r²SCAN+rVV10 of a compound of Pb, Bi or Po can be far wider than the real one, as it is in PbTe and Bi₂Te₃.", "With spin–orbit coupling a gap in r²SCAN+rVV10 is usually too narrow, unless the bands are inverted, so it needn't be nearer the real one than the gap without."], "caution": "Some of these results are doubtful; see the notes after them.", "values": {"host_band_gap_eV": 0.71, "stable_charges": [2, 1, 0], "further_charges_may_be_stable": true, "transition_levels": [{"charges": "+2/+1", "above_valence_band_eV": 0.71, "below_conduction_band_eV": 0.0, "kind": "shallow donor"}, {"charges": "+1/0", "above_valence_band_eV": 0.71, "below_conduction_band_eV": 0.0, "kind": "shallow donor"}]}, "structure": {"cell": {"a": 4.303, "c": 30.935}, "sites": [["Bi", "6c", 0, 0, 0.3931], ["Te", "6c", 0, 0, 0.2168], ["Se", "3a", 0, 0, 0]], "relaxed_in": "r²SCAN+rVV10", "starting_structure": "a calculated one from the Materials Project"}, "ground_state": {"method": "r²SCAN+rVV10", "program": "our DFT code", "energy_above_hull_meV_per_atom": 0, "magnetic_order": "none"}, "notes_on_the_results": {"notes": ["VASP then ran HSE06 on three of the defect's structures and on the perfect cell, with the atoms held. Those are the states that were stable in r²SCAN or might become so, and the hybrid hasn't tested any other charge. The valence-band top is the perfect cell's highest level, moved by r²SCAN's step from its k-point to the true top, and the gap of 0.7 eV is HSE06's by our DFT code. These values leave out spin–orbit coupling, which narrows the ground state's gap by 0.31 eV.", "As the Fermi level rises through the gap, the defect's charge goes from +2 to +1, then 0. (+2/+1) is shallow: no deeper state of its electron was found, and a hydrogen-like model with a calculated band mass of 0.14 free-electron masses binds it by under 0.01 eV. (+1/0) is shallow: no deeper state of its electron was found, and a hydrogen-like model with a calculated band mass of 0.14 free-electron masses binds it by under 0.01 eV. No negative state was found to be stable in the gap.", "Counting from the valence-band top, the study from r²SCAN+rVV10's energies, in the same gap, has (+2/0) at 0.61 eV.", "At a charge of +2, its 6 nearest Bi (at first 3.10 Å away) move about 0.1 Å outwards.", "No run was made at a negative charge, since the search stops where PBEsol shows no level of the defect's own for more electrons, so such a state isn't ruled out."]}, "run_times": {"this_property": ["Our DFT code, r²SCAN single point, 2 runs (5 atoms): 3 s (64 k-points) and 4 s (338 k-points) on 4 vCPUs (AMD EPYC).", "Our DFT code, r²SCAN single point with band energies, 3 runs (5 atoms): from 6 s (147 k-points, bands at 3 k-points) to 7 s (147 k-points, bands at 88 k-points) on 4 vCPUs (AMD EPYC), summing to 19 s.", "Our DFT code, HSE06 single point with band energies (5 atoms, 100 k-points, bands at 4 k-points): 6.5 min on 16 vCPUs (AMD EPYC).", "Our DFT code, r²SCAN DFPT Γ-point phonons, permittivity and Born charges with their ground state (5 atoms, 338 k-points, further k-points of its own for the field's response): 79 s on 16 vCPUs (AMD EPYC).", "pydefect, finite-size charge corrections, 8 runs: 2 to 4 s each on 4 vCPUs, summing to 19 s.", "Its runs, timed or not, include those on the perfect crystal, and the semilocal search for the defect's structures."]}}